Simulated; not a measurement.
{"formula": "HgIn4As4Se", "space_group": "R3m", "property": "surface energy and work function", "of": {"face": "(1 0 -1 1)", "terminations": ["half a plane of In, with Se at 0.56 Å beneath it as cut", "half a plane of In, with As at 0.18 Å and Hg at 0.75 Å beneath it as cut"]}, "method": {"name": "r²SCAN+rVV10 on a slab", "program": "dft", "known_error": "In our r²SCAN tests, work functions were 0.2 eV too low on average and up to 0.7 (37 faces of 16 crystals), and five elements' mean surface energies within 21% of measurement; compounds' are untested."}, "notes": ["The surface stress is rough: in our test on one face of a metal, it went from 0.8 to 1.9 N/m with the mesh and the thickness.", "The cut leaves half of one plane on each side, and a face that ends in a whole plane can have very different values.", "The cut breaks 6.6 In–As (2.63 to 2.64 Å) and 2.6 Hg–Se (2.72 Å) bonds per nm², for the two new faces together.", "The slab's two sides differ, so its energy and stress are their means, and any pair of numbers is in the order of the terminations.", "The slab is bare and stoichiometric. A learned potential (PET-OMat) chose its cut and starting positions, from which r²SCAN+rVV10 relaxed it, with its middle held. A reconstruction may have been missed, and no other thickness was tried.", "The values leave out spin–orbit coupling."], "caution": "Some of these results are doubtful; see the notes after them.", "values": {"mean_surface_energy_J_per_m2": 0.78, "work_function_eV": null, "mean_tensile_surface_stress_averaged_over_directions_N_per_m": 0.8, "outer_atoms_move_out_from_slab_middle_A": [{"In": -0.98}, {"In": -0.73}]}, "structure": {"cell": {"a": 4.304, "c": 52.931}, "sites": [["Hg", "3a", 0, 0, 0], ["In", "3a", 0, 0, 0.1972], ["In", "3a", 0, 0, 0.3978], ["In", "3a", 0, 0, 0.5965], ["In", "3a", 0, 0, 0.7975], ["As", "3a", 0, 0, 0.0483], ["As", "3a", 0, 0, 0.2471], ["As", "3a", 0, 0, 0.4477], ["As", "3a", 0, 0, 0.8474], ["Se", "3a", 0, 0, 0.6458]], "relaxed_in": "r²SCAN+rVV10", "starting_structure": "a calculated one, made by putting other elements into a structure from the Materials Project or the Crystallography Open Database and relaxing it with the learned potential PET-OMat", "slab": {"atoms": 60, "thickness_A": 11.2, "surface_cell": {"a": 8.61, "b": 17.82, "gamma": 96.9}}}, "ground_state": {"method": "r²SCAN+rVV10", "program": "dft", "energy_above_hull_meV_per_atom": 10, "magnetic_order": "none"}, "notes_on_the_results": {"notes": ["The crystal has next to no gap, but the slab has one of 0.61 eV, and its Fermi level is taken at the middle of that. So its levels are unreliable, and aren't given as values.", "Relaxing forms new As–As bonds of 2.61 Å.", "It moves As atoms by up to 1.3 Å, so the values are of a face that has rearranged, and may no longer end as it was cut.", "Another cut of this face gives 0.78 J/m², as the mean of its two sides.", "Another cut of this face gives 0.77 J/m², as the mean of its two sides.", "The remaining notes are on the crystal's structure and ground state.", "The ground state's bands, in r²SCAN+rVV10, touch or overlap only slightly, and that functional can close a real gap."]}, "run_times": {"this_property": ["The learned potential PET-OMat, first guess at the structure, which DFT may not use (10 atoms): 6 s on 4 vCPUs (AMD EPYC).", "The learned potential PET-OMat, screening and relaxations of candidate slabs, 3 runs (at most 112 atoms): from 41 s (1 face) to 3.8 min (14 faces) on 16 vCPUs (Intel Xeon), summing to 5.6 min.", "r²SCAN+rVV10 relaxation in a fixed cell, 6 runs (cell with vacuum): from 2.6 min (20 atoms, 45 k-points, 13 steps) to 17 min (60 atoms, 15 k-points, 18 steps) on 16 vCPUs (AMD EPYC), summing to 51 min.", "r²SCAN+rVV10 single point, 9 runs: from 67 s (20 atoms, 104 k-points, cell with vacuum) to 5.0 min (60 atoms, 28 k-points, cell with vacuum) on 16 vCPUs (AMD EPYC), summing to 27 min.", "r²SCAN+rVV10 single point with band energies, 4 runs (bands at 17 k-points, cell with vacuum): from 4.8 min (50 atoms, 32 k-points) to 8.9 min (60 atoms, 28 k-points) on 16 vCPUs (AMD EPYC), summing to 28 min.", "Together these used 30 vCPU-hours.", "These runs were for 6 cuts of its faces together."]}}